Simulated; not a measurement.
{"formula": "ZrIr4Zn2Ge", "space_group": "P4/mmm", "property": "orbital make-up of the electronic states", "method": {"name": "r²SCAN, with Löwdin's projections of the states", "program": "our DFT code", "known_error": "In our tests on 61 crystals, our DFT code and VASP agreed within 0.05 eV on a centre and 1 point on a share nine times in ten, but another choice of orbitals often changes a share by 10 to 60% of itself, and typically moves a centre by 0.1 eV, or by 0.3 for an early metal's d and 0.7 for a metal's p."}, "notes": ["Our DFT code projects the states on free atoms' orbitals, made orthogonal by Löwdin's method, and our own script averages over energy, so counts and shares are approximate.", "A shell's centre is the mean energy of the middle 80% of its filled states, over all its element's atoms, and its marks are the means around their 10% and 90% points. Its count includes its share of the bonds, so a formally empty shell has one too.", "In our tests against measurement (in arXiv:1505.05245 and arXiv:2007.11150), r²SCAN put the d states of Zn and Cd 1.6 to 3.2 eV too high.", "Energies are from the Fermi level, and states are counted down to −12 eV, or −17 for Zr 4d, Zn 3d, Ge 4s and Ge 4p. A shell may have gaps between its marks, so its centre is a mean and needn't be a level. Weight in a distant band can pull a mark far out, and the centre too.", "Densities of states are of both spins, and are converged to about 5%, except beside narrow peaks and in dips. Those at the Fermi level are averaged over about 0.1 eV, so beside a steep edge they take in its tail.", "The rest of the states lies in shells that aren't named, such as most elements' outer s, or in no orbital, as between the atoms. Most metals' empty p shells aren't projected on, so their neighbours' counts and shares take in part of that weight.", "These states are calculated without spin–orbit coupling, which would split Ir 5d."], "values": {"filled_shells": {"Zr 4d": {"electrons_per_atom": 3.1, "centre_eV": -3.53, "lower_mark_eV": -6.4, "upper_mark_eV": -1.4}, "Ir 5d": {"electrons_per_atom": 8.2, "centre_eV": -3.16, "lower_mark_eV": -5.9, "upper_mark_eV": -1.3}, "Zn 3d": {"electrons_per_atom": 9.9, "centre_eV": -7.6, "lower_mark_eV": -7.9, "upper_mark_eV": -6.5}, "Ge 4s": {"electrons_per_atom": 1.4, "centre_eV": -10.45, "lower_mark_eV": -12.0, "upper_mark_eV": -4.7}, "Ge 4p": {"electrons_per_atom": 3.0, "centre_eV": -5.44, "lower_mark_eV": -8.3, "upper_mark_eV": -1.9}}, "states_at_the_fermi_level_per_eV_per_atom": 0.24, "mean_states_per_eV_per_atom_in_ranges_from_the_fermi_level": {"−1.5 to 0 eV": 0.5, "−0.3 to 0 eV": 0.16, "0 to 0.3 eV": 0.28, "0 to 1.5 eV": 0.39}, "shares_at_the_fermi_level_percent": {"Ir 5d": 51, "Zr 4d": 9, "Ge 4s": 5, "Ge 4p": 4, "Zn 3d": 1, "the rest": 30}, "states_at_the_fermi_level_per_eV_per_atom_of_its_element": {"Zr 4d": 0.16, "Ir 5d": 0.24, "Zn 3d": 0.009, "Ge 4s": 0.088, "Ge 4p": 0.076}}, "structure": {"cell": {"a": 4.19, "c": 6.676}, "sites": [["Zr", "1a", 0, 0, 0], ["Ir", "4i", 0, 0.5, 0.2705], ["Zn", "1b", 0, 0, 0.5], ["Zn", "1c", 0.5, 0.5, 0], ["Ge", "1d", 0.5, 0.5, 0.5]], "relaxed_in": "r²SCAN", "starting_structure": "a calculated one from the Open Quantum Materials Database"}, "ground_state": {"method": "r²SCAN", "program": "our DFT code", "energy_above_hull_meV_per_atom": 39, "magnetic_order": "none"}, "notes_on_the_results": {"notes": ["Within 1.5 eV of the Fermi level the density of states, per eV and atom and averaged over about 0.1 eV, is highest (1.11) at the lower end of that range. Within 1.5 eV of the Fermi level it is lowest (0.15) at −0.20 eV."]}, "run_times": {"this_property": ["Our DFT code, r²SCAN single point with density of states (8 atoms, 486 k-points, 2,560-point k-mesh for the density of states): 18 s on 16 vCPUs (AMD EPYC)."]}}